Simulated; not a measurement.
{"formula": "Sr2Mg2Zn3", "space_group": "C2/m", "property": "electric field gradients and quadrupole couplings", "method": {"name": "r²SCAN", "program": "dft", "known_error": "In our tests on 74 crystals, 83 quadrupole couplings of various elements lay typically 10% from the measured ones, and within 25% four times in five, though small ones can be far off."}, "notes": ["The gradients are for atoms at rest. Vzz is the tensor's principal value of largest size. A coupling is the size of eQVzz/h, for the isotope's tabulated quadrupole moment Q (Stone, IAEA, INDC(NDS)-0833, 2021). A site's number counts its element's sites in the structure's order."], "caution": "Some of these results are doubtful; see the notes after them.", "structure": {"cell": {"a": 9.348, "b": 5.266, "c": 8.424, "beta": 121.47}, "sites": [["Sr", "4i", 0.2562, 0, 0.8396], ["Mg", "4i", 0.1791, 0, 0.377], ["Zn", "2a", 0, 0, 0], ["Zn", "4i", 0.4883, 0, 0.3383]], "relaxed_in": "r²SCAN", "starting_structure": "a calculated one from the Alexandria database"}, "values": {"sites": {"Sr": {"Vzz_1e21_V_per_m2": 2.77, "asymmetry": 0.18, "isotope": "87Sr", "quadrupole_coupling_size_MHz": 20.4, "highest_NQR_line_MHz": 3.4}, "Mg": {"Vzz_1e21_V_per_m2": -0.8, "asymmetry": 0.85, "isotope": "25Mg", "quadrupole_coupling_size_MHz": 3.85, "highest_NQR_line_MHz": 1.04}, "Zn1": {"Vzz_1e21_V_per_m2": -3.57, "asymmetry": 0.33, "Vzz_axis": "towards a neighbouring Mg", "isotope": "67Zn", "quadrupole_coupling_size_MHz": 10.5, "highest_NQR_line_MHz": 3.1}, "Zn2": {"Vzz_1e21_V_per_m2": 1.92, "asymmetry": 0.34, "Vzz_axis": "along b", "isotope": "67Zn", "quadrupole_coupling_size_MHz": 5.66, "highest_NQR_line_MHz": 1.66}}}, "ground_state": {"method": "r²SCAN", "program": "dft", "energy_above_hull_meV_per_atom": 86, "magnetic_order": "none"}, "notes_on_the_results": {"notes": ["At Sr and Mg, a coarser mesh of k-points may change the gradient by up to a quarter, or by 0.04 × 10²¹ V/m² where it is small.", "Where the asymmetry is near 1, Vzz's sign and axis say little."]}, "run_times": {"this_property": ["r²SCAN single point with electric field gradients, 2 runs (7 atoms): 13 s (1,056 k-points) and 31 s (2,430 k-points) on 16 vCPUs."]}}